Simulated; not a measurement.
{"formula": "V4Co5", "space_group": "I4/mmm", "property": "plasma frequency and Fermi velocity", "method": {"name": "r²SCAN", "program": "The DFT code and BoltzTraP2 26.3.1", "known_error": "In our tests on 28 metals, its plasma frequencies missed the measured ones by 13% in the median and were mostly too high, most of all in the magnets Fe and FeSn, at 1.7 and 2.6 times the measured."}, "notes": ["BoltzTraP2 interpolated the bands from 268 irreducible k-points. The sums over the Fermi surface are at 300 K, without spin–orbit coupling. The plasma frequency is Drude's, unscreened. All electrons are taken to have one mean free path λ, which isn't calculated. Correlations that make electrons heavier are left out.", "These are the figures of the magnetic order that is given, and can change much with that order.", "The remaining notes are on the crystal's structure and ground state.", "r²SCAN puts the magnetic metals Cr, Fe and Co too low in energy beside many of their compounds, so one that has been made can seem unstable, most of all where that element is among its competing phases.", "r²SCAN can give a metal moments that are too large, or that the real one lacks, and can choose the wrong order."], "structure": {"cell": {"a": 7.528, "c": 3.691}, "sites": [["V", "8i", 0.3154, 0, 0], ["Co", "2a", 0, 0, 0], ["Co", "8h", 0.338, 0.338, 0]], "relaxed_in": "r²SCAN", "starting_structure": "a calculated one from the Open Quantum Materials Database"}, "values": {"plasma_frequency_eV": 2.12, "rms_fermi_velocity_1e5_m_per_s": 1.66, "resistivity_times_mean_free_path_1e-16_ohm_m2": 20.4, "lowest_plasma_frequency_eV": 1.89, "highest_plasma_frequency_eV": 2.5, "resistivity_times_mean_free_path_along_best_axis_1e-16_ohm_m2": 16.3, "resistivity_times_mean_free_path_along_worst_axis_1e-16_ohm_m2": 23.3}, "ground_state": {"method": "r²SCAN", "program": "dft", "energy_above_hull_meV_per_atom": 117, "magnetic_order": "antiferromagnetic"}, "notes_on_the_results": {"notes": ["The plasma frequency is 1.89 eV in the ab plane and 2.50 along c, with a root mean square of 2.12. On their own k-mesh, these sums have 0.73 states per eV and atom at the Fermi level.", "The resistivity times λ is 23.3 × 10⁻¹⁶ Ω m² in the ab plane and 16.3 along c, with a harmonic mean of 20.4."]}, "run_times": {"this_property": ["r²SCAN single point with band energies, 7 runs (18 atoms, 640 k-points, spin-polarised): from 36 s (bands at 48 k-points) to 66 s (bands at 268 k-points) on 16 vCPUs (AMD EPYC), summing to 6.3 min.", "BoltzTraP2, band interpolation and Boltzmann transport, 3 runs (18 atoms, 30 bands): from 7 s (48 irreducible k-points) to 8 s (268 irreducible k-points) on 4 vCPUs (AMD EPYC), summing to 23 s.", "Together these used 1.7 vCPU-hours."]}}